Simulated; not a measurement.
{"formula": "Fr4Ca3H10", "space_group": "I4/mmm", "property": "refractive index and optical absorption", "method": {"name": "r²SCAN by independent particles, moved to HSE06's gap, without excitons, local fields, phonons or spin–orbit coupling", "program": "dft", "known_error": "In our tests on 54 crystals with direct gaps over 1.2 eV, it missed the refractive index measured below the gap by 3% on average, while Abbe numbers were about a quarter too high, and absorption near the edge was often only half the measured."}, "notes": ["The onsets share the error of HSE06's gap. In our tests on 150 semiconductors to which it gave 1 to 4 eV, HSE06 missed the measured gap by 0.3 eV on average, and was up to about 1 eV too narrow in ionic ones.", "Coordinates of k are in the reciprocal axes of the conventional cell.", "The remaining notes are on the crystal's structure and ground state.", "Nearly all the compounds of Fr from which the hull is built are copies of like elements' compounds, so a missing competing phase is likelier than usual.", "The gap in r²SCAN is typically 20 to 30% too narrow, by our tests."], "caution": "Some of these results are doubtful; see the notes after them.", "structure": {"cell": {"a": 4.639, "c": 34.432}, "sites": [["Fr", "4e", 0, 0, 0.2962], ["Fr", "4e", 0, 0, 0.4324], ["Ca", "2a", 0, 0, 0], ["Ca", "4e", 0, 0, 0.1352], ["H", "4c", 0, 0.5, 0], ["H", "4e", 0, 0, 0.0674], ["H", "4e", 0, 0, 0.2015], ["H", "8g", 0, 0.5, 0.1358]], "relaxed_in": "r²SCAN", "starting_structure": "a guess, made by putting other elements into another crystal's structure, with its cell estimated from like compounds, by learned potentials and a fit to DFT's volumes"}, "values": {"refractive_index_at_long_wavelengths": 1.8, "electronic_permittivity": 3.25, "refractive_index_at_589_nm": 1.86, "birefringence_at_long_wavelengths": 0.001, "birefringence_at_589_nm": 0.003, "abbe_number": 20, "onset_of_direct_absorption_at_1_per_μm_eV": 3.76, "onset_above_band_gap_eV": 0.0, "onset_of_direct_absorption_at_10_per_μm_eV": 4.32, "direct_absorption_at_589_nm_per_μm": 0, "efficiency_of_an_ideal_solar_cell_0.5_μm_thick_by_direct_absorption_percent": 0.3}, "ground_state": {"method": "r²SCAN", "program": "dft", "energy_above_hull_meV_per_atom": 7, "magnetic_order": "none"}, "notes_on_the_results": {"notes": ["Every transition is moved up by 0.59 eV, which makes the least direct gap 3.76 eV, as in HSE06. That is also its band gap.", "The transition across r²SCAN's least direct gap, at the zone-boundary point k = (0.5, 0, 0.5), is allowed: its Kane energy 2|p|²/m is 1.22 eV, as a mean over polarisations (1.6 across c and 0.37 along c).", "The polarisations' onsets lie close together: their spread, from where one reaches 1 per μm to where all do, is 0.05 eV.", "Up to 11 eV, the mean ε₂, smoothed by 0.1 eV, has peaks of 2.6 at 5.3 eV and 4.5 at 7.4 eV.", "Spin–orbit coupling, which is left out, narrows the least direct gap by 0.06 eV, and may move the onsets by as much."]}, "run_times": {"this_property": ["HSE06 single point with band energies (17 atoms, 25 k-points, bands at 4 k-points): 8 s on 16 vCPUs (AMD EPYC).", "r²SCAN single point with independent-particle optics, 2 runs (17 atoms, 49 k-points): 27 s (1 k-point for the optics, 48 empty bands) and 4.5 min (85 empty bands, k·p interpolation between the k-points) on 4 vCPUs (Intel Xeon).", "Together these used 22 vCPU-minutes."]}}